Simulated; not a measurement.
{"material": "ZrNi on AlGaN₂(000-1)", "family": "contacts to nitride semiconductors", "design": {"semiconductor": "AlGaN2", "face": "(000-1)", "contact": "ZrNi"}, "name": "ZrNi on AlGaN₂(000-1)", "semiconductor": "AlGaN2", "semiconductor_face": "(000-1)", "contact": "ZrNi", "contact_structure": "relaxed from COD 2310219", "contact_space_group": "Cmcm", "spin": "none, so any magnetic order is left out", "terminating_element": null, "segregated_element": null, "method": "Periodic cells of alternating semiconductor and contact, each with two interfaces and its own orientation of the contact, which takes the strain. The learned potential PET-MAD chose each cell's endings and arrangement. Our DFT code then relaxed all but the semiconductor's middle in r²SCAN (PAW, 480 eV). A barrier joins r²SCAN's Fermi level to the bulk's HSE06 band edges through the electrostatic potential in that middle, with spin–orbit coupling in the valence edge. It is the named face's, and the interface energy is the mean of that face's and the opposite one's. The interface energy is against the bulk semiconductor and the strained contact, whose strain energy is the learned potential's, at the chemical potentials given, which are in the middle of any range that is left free, and against the pure element for any added atoms. That with no reservoir has each cell at the potentials that favour it least, of those that the two crystals allow with the difference between the two mixed elements held as given. A relaxation has settled once its forces are under 0.12 eV/Å and the next step promises under 0.03 eV, or once they are under 0.35 eV/Å and two steps have gained under 0.03 eV.", "check_against_measurements": {"summary": "This method failed its comparison with measurements on such contacts. Against published electron barriers of 13 contacts on GaN and AlN, it was 1.16 eV off (root mean square), though studies of n-type and p-type layers differ by more than that among themselves. Within one study, the difference between two contacts was 1.00 eV off, which is worse than the 0.42 eV of predicting none. AlGaN₂, BN, most compounds and interface energies are unchecked. That comparison came before the search was made to favour stoichiometric faces, and a rerun of most of its cases was still worse than predicting none. The calculated gaps of GaN and AlN are 3.15 and 5.61 eV, against a measured 3.43 (Liu et al., MRS Proceedings) and 6.02 (Physical Review B 82, 075208, 2010). So these values are this method's, and aren't known to be a real contact's.", "properties": {}}, "notes": ["across this face the ordered alloy is a stack of pure planes, and each face is tried with only three of its four endings, so which parent compound's layer the contact meets, and a surplus of up to a plane, needn't be a preference", "on this polar face the barrier is rough, as the potential's slope in the semiconductor's middle is followed in a straight line to the face", "every interface is clean and at 0 K; the search lets the outer 3 to 4 Å of each crystal mix, which for a reactive metal can take up most or all of the contact, as that may be only 11 Å thick", "the search is short and can miss the lowest arrangement, and the barriers have no image lowering or band bending", "the k-mesh is shifted to leave out the zone's centre, so states at a band's very edge aren't sampled; a negative barrier means that the Fermi level lies in the band, and its size is rough", "VASP supplied the band edges' small steps from the k-mesh to the true extrema, and the spin–orbit shift", "the two mixed elements' chemical potentials differ as the energies of formation of AlN and GaN do, or as nearly as the contact allows", "in choosing the cells, any more or less N than a stoichiometric face has was priced at whichever end of the semiconductor's range of chemical potentials favours it least", "AlGaN₂ is an ordered crystal, which stands for the alloy with equal parts", "the search could add or remove outer atoms, so the element that meets the contact needn't be the one that usually ends this face"], "caution": "Some of these results are doubtful; see the notes after them.", "electron_barrier_eV": 1.57, "hole_barrier_eV": 2.61, "hse06_band_gap_eV": 4.18, "interface_energy_J_per_m2": -0.33, "interface_energy_with_no_reservoir_J_per_m2": 0.69, "values_are": "means over the cells", "cells_without_a_result": 0, "barrier_standard_error_eV": 0.3, "barrier_standard_error_is": "from these cells' scatter", "chemical_potentials_against_the_elements_eV": {"Al": -2.6, "Ga": -0.65, "N": -0.65, "Zr": -0.46, "Ni": -0.46}, "cells": [{"contact_face": "(110)", "contact_strains_percent": [3.9, 3.3], "area_angstrom2": 68.5, "formula": "Al32Ga32N72Ni24Zr31", "electron_barrier_eV": 0.71, "hole_barrier_eV": 3.47, "interface_energy_J_per_m2": -0.38, "rough_electron_barrier_at_the_opposite_face_eV": 1.87, "k_mesh": [6, 2, 1], "largest_force_eV_per_angstrom": 0.082, "relaxation_settled": true, "thickest_mixed_layer_angstrom": 1.3, "contact_atoms": 55, "contact_atoms_over_3.6_angstrom_from_the_semiconductors": 30, "structure_from_the_learned_potential": {"lattice_angstrom": [[4.718, 2.724, 0.0], [-6.291, 10.896, 0.0], [2.916, -5.598, 35.438]], "species": ["Zr", "Zr", "Zr", "Ni", "Ni", "Ni", "Ni", "Ni", "Ni", "Zr", "Zr", "N", "Zr", "Zr", "N", "N", "Zr", "Zr", "N", "N", "Zr", "N", "N", "Ga", "Ga", "N", "Ga", "N", "Ga", "N", "N", "Ga", "N", "N", "N", "N", "Ga", "Ga", "Ga", "Al", "Al", "Al", "Al", "Al", "Al", "Al", "Al", "N", "N", "N", "N", "N", "N", "N", "N", "Ga", "Ga", "Ga", "Ga", "Ga", "Ga", "Ga", "Ga", "N", "N", "N", "N", "N", "N", "N", "N", "Al", "Al", "Al", "Al", "Al", "Al", "Al", "Al", "N", "N", "N", "N", "N", "N", "N", "N", "Ga", "Ga", "Ga", "Ga", "Ga", "Ga", "Ga", "Ga", "N", "N", "N", "N", "N", "N", "N", "N", "Al", "Al", "Al", "Al", "Al", "Al", "Al", "Al", "N", "N", "N", "N", "N", "N", "N", "N", "Ga", "Ga", "Ga", "Ga", "Ga", "Ga", "Ga", "Ga", "N", "N", "N", "N", "N", "N", "N", "N", "Al", "Al", "Al", "Al", "Al", "Al", "Al", "Al", "N", "N", "N", "N", "N", "N", "N", "N", "Zr", "Zr", "Zr", "Zr", "Zr", "Zr", "N", "Ni", "Ni", "Ni", "Ni", "Ni", "Ni", "Zr", "Zr", "Zr", "Zr", "Zr", "Zr", "Ni", "Ni", "Ni", "Ni", "Ni", "Ni", "Zr", "Zr", "Zr", "Zr", "Zr", "Zr", "Ni", "Ni", "Ni", "Ni", "Ni", "Ni", "Zr", "Zr", "Zr"], "cartesian_positions_angstrom": [[-2.428, 12.967, -13.645], [1.935, 5.754, -13.544], [-0.103, 8.998, -13.342], [-2.774, 7.933, -12.917], [-4.794, 11.548, -13.104], [-0.432, 4.27, -12.816], [3.956, 4.462, -12.567], [-0.414, 11.684, -12.683], [-2.582, 5.372, -11.752], [1.64, 2.872, -11.136], [-3.103, 10.809, -11.082], [0.281, 8.192, -11.402], [0.19, 5.799, -10.846], [-1.628, 8.02, -10.623], [-1.554, 11.639, -9.856], [3.183, 3.749, -9.879], [-1.482, 13.603, -10.654], [-1.526, 3.095, -10.38], [1.74, 1.022, -9.965], [-1.63, 6.104, -9.927], [0.097, 10.521, -10.478], [0.27, 3.846, -9.842], [-3.217, 9.116, -9.782], [-1.623, 6.277, -7.928], [1.628, 0.943, -7.974], [-1.533, 13.628, -7.337], [0.084, 3.686, -7.869], [-1.547, 2.766, -7.337], [-3.167, 9.086, -7.832], [-0.019, 10.864, -7.256], [-1.605, 8.117, -7.283], [3.162, 3.654, -7.918], [1.617, 2.728, -7.264], [-0.002, 5.48, -7.252], [-3.2, 5.422, -7.279], [-3.152, 10.905, -7.248], [-1.577, 11.771, -7.894], [1.52, 6.383, -8.094], [-0.049, 9.032, -7.996], [-0.006, 10.877, -5.358], [-3.148, 10.901, -5.354], [1.559, 8.158, -5.382], [-1.577, 8.149, -5.37], [3.15, 5.469, -5.403], [0.004, 5.461, -5.365], [0.015, 0.009, -5.398], [1.589, 2.729, -5.364], [-1.572, 11.813, -4.82], [-4.717, 11.809, -4.811], [-0.012, 9.066, -4.809], [-3.15, 9.075, -4.82], [1.58, 6.351, -4.81], [-1.584, 6.343, -4.811], [3.162, 3.645, -4.835], [0.009, 3.634, -4.824], [-1.573, 11.804, -2.846], [-4.718, 11.804, -2.846], [0.0, 9.08, -2.846], [-3.145, 9.08, -2.846], [1.573, 6.356, -2.846], [-1.573, 6.356, -2.846], [3.145, 3.632, -2.846], [0.0, 3.632, -2.846], [0.0, 10.896, -2.178], [-3.145, 10.896, -2.178], [1.573, 8.172, -2.178], [-1.573, 8.172, -2.178], [3.145, 5.448, -2.178], [0.0, 5.448, -2.178], [0.0, 0.0, -2.178], [1.573, 2.724, -2.178], [0.0, 10.896, -0.286], [-3.145, 10.896, -0.286], [1.573, 8.172, -0.286], [-1.573, 8.172, -0.286], [3.145, 5.448, -0.286], [0.0, 5.448, -0.286], [0.0, 0.0, -0.286], [1.573, 2.724, -0.286], [-1.573, 11.804, 0.286], [-4.718, 11.804, 0.286], [0.0, 9.08, 0.286], [-3.145, 9.08, 0.286], [1.573, 6.356, 0.286], [-1.573, 6.356, 0.286], [3.145, 3.632, 0.286], [0.0, 3.632, 0.286], [-1.573, 11.804, 2.252], [-4.718, 11.804, 2.252], [0.0, 9.08, 2.252], [-3.145, 9.08, 2.252], [1.573, 6.356, 2.252], [-1.573, 6.356, 2.252], [3.145, 3.632, 2.252], [0.0, 3.632, 2.252], [0.0, 10.896, 2.919], [-3.145, 10.896, 2.919], [1.573, 8.172, 2.919], [-1.573, 8.172, 2.919], [3.145, 5.448, 2.919], [0.0, 5.448, 2.919], [0.0, 0.0, 2.919], [1.573, 2.724, 2.919], [-0.007, 10.9, 4.796], [-3.142, 10.904, 4.803], [1.562, 8.165, 4.793], [-1.579, 8.173, 4.795], [3.151, 5.446, 4.801], [0.004, 5.443, 4.793], [0.009, 0.004, 4.806], [1.584, 2.725, 4.804], [-1.574, 11.813, 5.422], [-4.711, 11.808, 5.422], [-0.01, 9.086, 5.386], [-3.157, 9.087, 5.388], [1.575, 6.346, 5.394], [-1.579, 6.346, 5.359], [3.157, 3.631, 5.415], [0.01, 3.626, 5.398], [-1.606, 6.321, 7.278], [-3.177, 9.09, 7.318], [0.023, 3.628, 7.334], [-0.028, 9.089, 7.326], [3.182, 3.644, 7.361], [1.569, 6.338, 7.338], [-4.694, 11.819, 7.369], [-1.563, 11.826, 7.375], [-1.615, 8.14, 7.943], [-0.032, 5.446, 8.004], [1.537, 8.161, 7.983], [-1.547, 2.737, 8.046], [1.609, 2.743, 8.067], [-3.128, 10.892, 8.071], [-4.722, 8.177, 8.064], [0.03, 0.025, 8.102], [-1.679, 8.036, 9.763], [-0.102, 5.469, 9.855], [1.44, 8.122, 9.841], [-1.496, 2.808, 9.908], [1.629, 2.788, 9.925], [-3.085, 10.847, 9.931], [-4.724, 8.141, 9.947], [0.102, 0.064, 9.983], [1.534, 6.322, 10.454], [-0.139, 9.009, 10.427], [-1.72, 6.28, 10.538], [0.094, 3.687, 10.608], [1.682, 0.972, 10.64], [-1.536, 11.849, 10.632], [-3.128, 9.047, 10.629], [3.218, 3.715, 10.672], [-3.126, 12.549, 12.265], [1.433, 4.953, 12.187], [-1.363, 9.022, 12.261], [-0.15, 1.953, 12.718], [-2.169, 5.517, 12.671], [-4.604, 9.535, 12.798], [-1.668, 3.463, 13.108], [-0.166, 6.945, 13.686], [2.06, 3.235, 13.924], [-2.063, 10.741, 13.892], [-0.242, 4.382, 14.135], [-2.478, 7.996, 14.262], [-4.443, 11.656, 14.388], [0.027, 9.348, 14.981], [2.034, 5.754, 15.06], [-2.08, 13.132, 15.098], [0.72, 2.615, 15.998], [-1.298, 6.205, 15.877], [-3.452, 9.799, 15.921], [3.067, 3.954, 16.74], [1.029, 7.564, 16.702], [-1.121, 11.17, 16.668], [-3.522, 12.243, 17.226], [0.691, 4.964, 17.347], [-1.398, 8.571, 17.203], [-5.868, 10.896, 18.071], [-1.697, 3.582, 18.063], [-3.787, 7.206, 17.969], [1.814, 3.138, 18.988], [-0.334, 6.811, 18.872], [-2.422, 10.465, 18.874], [-0.586, 1.754, 19.804], [-2.706, 5.443, 19.68], [-4.819, 9.085, 19.648], [-2.517, 12.756, 20.193], [1.768, 5.548, 20.251], [-0.385, 9.26, 20.169], [-4.905, 11.369, 21.189], [-0.537, 4.221, 20.993], [-2.756, 7.913, 20.925]]}, "structure_relaxed_in_r2scan": {"lattice_angstrom": [[4.718, 2.724, 0.0], [-6.291, 10.896, 0.0], [3.075, -5.474, 35.393]], "species": ["Zr", "Zr", "Zr", "Ni", "Ni", "Ni", "Ni", "Ni", "Ni", "Zr", "Zr", "N", "Zr", "Zr", "N", "N", "Zr", "Zr", "N", "N", "Zr", "N", "N", "Ga", "Ga", "N", "Ga", "N", "Ga", "N", "N", "Ga", "N", "N", "N", "N", "Ga", "Ga", "Ga", "Al", "Al", "Al", "Al", "Al", "Al", "Al", "Al", "N", "N", "N", "N", "N", "N", "N", "N", "Ga", "Ga", "Ga", "Ga", "Ga", "Ga", "Ga", "Ga", "N", "N", "N", "N", "N", "N", "N", "N", "Al", "Al", "Al", "Al", "Al", "Al", "Al", "Al", "N", "N", "N", "N", "N", "N", "N", "N", "Ga", "Ga", "Ga", "Ga", "Ga", "Ga", "Ga", "Ga", "N", "N", "N", "N", "N", "N", "N", "N", "Al", "Al", "Al", "Al", "Al", "Al", "Al", "Al", "N", "N", "N", "N", "N", "N", "N", "N", "Ga", "Ga", "Ga", "Ga", "Ga", "Ga", "Ga", "Ga", "N", "N", "N", "N", "N", "N", "N", "N", "Al", "Al", "Al", "Al", "Al", "Al", "Al", "Al", "N", "N", "N", "N", "N", "N", "N", "N", "Zr", "Zr", "Zr", "Zr", "Zr", "Zr", "N", "Ni", "Ni", "Ni", "Ni", "Ni", "Ni", "Zr", "Zr", "Zr", "Zr", "Zr", "Zr", "Ni", "Ni", "Ni", "Ni", "Ni", "Ni", "Zr", "Zr", "Zr", "Zr", "Zr", "Zr", "Ni", "Ni", "Ni", "Ni", "Ni", "Ni", "Zr", "Zr", "Zr"], "cartesian_positions_angstrom": [[-2.476, 12.944, -13.642], [1.86, 5.652, -13.558], [-0.345, 8.931, -13.304], [-2.853, 7.839, -12.941], [-4.853, 11.487, -13.104], [-0.534, 4.21, -12.938], [3.876, 4.38, -12.577], [-0.524, 11.61, -12.739], [-2.777, 5.089, -11.964], [1.586, 2.805, -11.164], [-3.074, 10.775, -11.173], [0.177, 8.107, -11.428], [-0.004, 5.78, -10.996], [-1.413, 8.205, -10.087], [-1.489, 11.545, -9.881], [3.136, 3.697, -9.871], [-1.52, 13.533, -10.634], [-1.601, 2.995, -10.474], [1.736, 0.982, -9.999], [-1.635, 6.258, -9.825], [0.242, 10.535, -10.618], [0.177, 3.852, -9.92], [-3.231, 9.172, -9.766], [-1.592, 6.258, -7.87], [1.632, 0.951, -8.017], [-1.525, 13.624, -7.35], [0.065, 3.684, -7.947], [-1.546, 2.767, -7.332], [-3.193, 9.137, -7.822], [-0.001, 10.912, -7.189], [-1.582, 8.161, -7.335], [3.157, 3.657, -7.933], [1.599, 2.732, -7.282], [0.022, 5.457, -7.235], [-3.165, 5.414, -7.234], [-3.14, 10.946, -7.238], [-1.55, 11.76, -7.938], [1.512, 6.378, -8.126], [0.074, 9.128, -7.969], [0.002, 10.898, -5.333], [-3.141, 10.921, -5.359], [1.572, 8.158, -5.367], [-1.562, 8.17, -5.406], [3.153, 5.47, -5.421], [0.02, 5.454, -5.368], [0.018, 0.012, -5.42], [1.581, 2.731, -5.389], [-1.568, 11.825, -4.794], [-4.717, 11.814, -4.802], [-0.001, 9.075, -4.794], [-3.129, 9.09, -4.805], [1.588, 6.352, -4.788], [-1.568, 6.361, -4.806], [3.16, 3.643, -4.831], [0.009, 3.634, -4.804], [-1.573, 11.804, -2.846], [-4.718, 11.804, -2.846], [0.0, 9.08, -2.846], [-3.145, 9.08, -2.846], [1.573, 6.356, -2.846], [-1.573, 6.356, -2.846], [3.145, 3.632, -2.846], [0.0, 3.632, -2.846], [0.0, 10.896, -2.178], [-3.145, 10.896, -2.178], [1.573, 8.172, -2.178], [-1.573, 8.172, -2.178], [3.145, 5.448, -2.178], [0.0, 5.448, -2.178], [0.0, 0.0, -2.178], [1.573, 2.724, -2.178], [0.0, 10.896, -0.286], [-3.145, 10.896, -0.286], [1.573, 8.172, -0.286], [-1.573, 8.172, -0.286], [3.145, 5.448, -0.286], [0.0, 5.448, -0.286], [0.0, 0.0, -0.286], [1.573, 2.724, -0.286], [-1.573, 11.804, 0.286], [-4.718, 11.804, 0.286], [0.0, 9.08, 0.286], [-3.145, 9.08, 0.286], [1.573, 6.356, 0.286], [-1.573, 6.356, 0.286], [3.145, 3.632, 0.286], [0.0, 3.632, 0.286], [-1.573, 11.804, 2.252], [-4.718, 11.804, 2.252], [0.0, 9.08, 2.252], [-3.145, 9.08, 2.252], [1.573, 6.356, 2.252], [-1.573, 6.356, 2.252], [3.145, 3.632, 2.252], [0.0, 3.632, 2.252], [0.0, 10.896, 2.919], [-3.145, 10.896, 2.919], [1.573, 8.172, 2.919], [-1.573, 8.172, 2.919], [3.145, 5.448, 2.919], [0.0, 5.448, 2.919], [0.0, 0.0, 2.919], [1.573, 2.724, 2.919], [-0.008, 10.894, 4.806], [-3.143, 10.9, 4.811], [1.56, 8.161, 4.802], [-1.581, 8.168, 4.803], [3.147, 5.442, 4.809], [0.0, 5.438, 4.801], [0.008, -0.0, 4.814], [1.583, 2.72, 4.81], [-1.573, 11.808, 5.412], [-4.711, 11.804, 5.413], [-0.012, 9.08, 5.383], [-3.156, 9.084, 5.38], [1.571, 6.342, 5.389], [-1.582, 6.342, 5.356], [3.156, 3.627, 5.404], [0.008, 3.621, 5.386], [-1.614, 6.311, 7.291], [-3.172, 9.08, 7.327], [0.02, 3.616, 7.336], [-0.031, 9.074, 7.341], [3.183, 3.632, 7.364], [1.561, 6.328, 7.351], [-4.69, 11.812, 7.378], [-1.56, 11.819, 7.379], [-1.618, 8.127, 7.937], [-0.041, 5.43, 7.983], [1.533, 8.149, 7.974], [-1.551, 2.723, 8.015], [1.608, 2.738, 8.046], [-3.123, 10.885, 8.049], [-4.719, 8.166, 8.034], [0.034, 0.016, 8.076], [-1.677, 8.033, 9.782], [-0.11, 5.431, 9.859], [1.436, 8.103, 9.86], [-1.521, 2.772, 9.899], [1.632, 2.787, 9.933], [-3.074, 10.854, 9.934], [-4.722, 8.13, 9.937], [0.107, 0.052, 9.982], [1.521, 6.291, 10.391], [-0.142, 9.008, 10.392], [-1.716, 6.262, 10.515], [0.068, 3.643, 10.581], [1.689, 0.967, 10.603], [-1.521, 11.848, 10.582], [-3.136, 9.045, 10.597], [3.233, 3.694, 10.626], [-3.126, 12.597, 12.273], [1.412, 5.086, 12.252], [-1.337, 9.038, 12.277], [-0.183, 2.03, 12.642], [-2.178, 5.629, 12.703], [-4.602, 9.525, 12.727], [-1.678, 3.574, 13.128], [-0.145, 7.015, 13.689], [2.069, 3.291, 13.901], [-2.058, 10.752, 13.87], [-0.24, 4.409, 14.185], [-2.486, 8.033, 14.263], [-4.457, 11.668, 14.342], [0.005, 9.37, 15.002], [2.056, 5.796, 15.074], [-2.091, 13.122, 15.069], [0.748, 2.584, 15.958], [-1.321, 6.26, 15.894], [-3.464, 9.858, 15.904], [3.058, 3.951, 16.708], [1.029, 7.584, 16.711], [-1.115, 11.219, 16.67], [-3.523, 12.251, 17.228], [0.664, 4.958, 17.264], [-1.398, 8.614, 17.223], [-5.9, 10.897, 18.022], [-1.684, 3.57, 18.017], [-3.794, 7.254, 17.932], [1.809, 3.171, 18.955], [-0.295, 6.81, 18.852], [-2.417, 10.491, 18.866], [-0.585, 1.789, 19.755], [-2.659, 5.465, 19.584], [-4.787, 9.115, 19.593], [-2.49, 12.809, 20.146], [1.774, 5.571, 20.197], [-0.348, 9.26, 20.086], [-4.89, 11.413, 21.031], [-0.523, 4.254, 20.941], [-2.704, 7.907, 20.867]]}}, {"contact_face": "(110)", "contact_strains_percent": [3.9, 3.3], "area_angstrom2": 68.5, "formula": "Al31Ga32N73Ni26Zr32", "electron_barrier_eV": 1.72, "hole_barrier_eV": 2.46, "interface_energy_J_per_m2": -0.51, "rough_electron_barrier_at_the_opposite_face_eV": 1.26, "k_mesh": [6, 2, 1], "largest_force_eV_per_angstrom": 0.101, "relaxation_settled": true, "thickest_mixed_layer_angstrom": 2.0, "contact_atoms": 58, "contact_atoms_over_3.6_angstrom_from_the_semiconductors": 29, "structure_from_the_learned_potential": {"lattice_angstrom": [[4.718, 2.724, 0.0], [-6.291, 10.896, 0.0], [-0.402, 4.179, 35.896]], "species": ["Ni", "Ni", "Ni", "Ni", "Ni", "Ni", "N", "Ni", "Zr", "Zr", "Zr", "Zr", "Ni", "Zr", "N", "N", "Zr", "N", "N", "N", "N", "N", "Zr", "Zr", "Ga", "Ga", "Ga", "N", "Ga", "N", "N", "N", "N", "N", "N", "N", "Ga", "Ga", "Ga", "Ga", "Al", "Al", "Al", "Al", "Al", "Al", "Al", "Al", "N", "N", "N", "N", "N", "N", "N", "N", "Ga", "Ga", "Ga", "Ga", "Ga", "Ga", "Ga", "Ga", "N", "N", "N", "N", "N", "N", "N", "N", "Al", "Al", "Al", "Al", "Al", "Al", "Al", "Al", "N", "N", "N", "N", "N", "N", "N", "N", "Ga", "Ga", "Ga", "Ga", "Ga", "Ga", "Ga", "Ga", "N", "N", "N", "N", "N", "N", "N", "N", "Al", "Al", "Al", "Al", "Al", "Al", "Al", "Al", "N", "N", "N", "N", "N", "N", "N", "N", "Ga", "Ga", "Ga", "Ga", "Ga", "Ga", "Ga", "Ga", "N", "N", "N", "N", "N", "N", "N", "N", "Al", "Al", "Al", "Al", "Al", "Al", "Al", "N", "N", "N", "N", "N", "N", "N", "N", "Zr", "Zr", "Zr", "Zr", "Zr", "Zr", "N", "Ni", "Ni", "Ni", "Ni", "Ni", "Ni", "Zr", "Zr", "Zr", "Zr", "Zr", "Zr", "Ni", "Ni", "Ni", "Ni", "Ni", "Ni", "Zr", "Zr", "Zr", "Zr", "Zr", "Zr", "Ni", "Ni", "Ni", "Ni", "Ni", "Ni", "Zr", "Zr", "Zr", "Zr", "Zr", "Zr"], "cartesian_positions_angstrom": [[-4.507, 9.962, -13.252], [-2.28, 6.15, -13.346], [-0.317, 2.739, -12.853], [-2.286, 8.806, -13.1], [2.068, 1.723, -12.849], [2.173, 6.552, -12.594], [0.41, 7.344, -12.06], [2.46, 4.112, -12.293], [-4.469, 7.11, -12.352], [-0.032, 0.13, -11.452], [-0.142, 5.277, -11.454], [-2.965, 10.841, -11.054], [1.62, 8.101, -10.769], [-1.487, 7.941, -10.792], [-1.022, 11.64, -11.89], [-2.857, 9.179, -9.731], [1.621, 2.542, -10.385], [-4.761, 11.311, -9.911], [-1.51, 6.094, -9.936], [0.124, 9.273, -10.082], [3.314, 3.592, -9.826], [0.06, 3.763, -9.841], [-1.738, 2.878, -10.239], [-4.805, 8.629, -9.902], [0.061, 9.068, -7.973], [-1.546, 6.285, -7.994], [3.174, 3.632, -7.852], [1.573, 2.651, -7.368], [0.023, 3.692, -7.864], [-1.59, 2.756, -7.331], [-1.472, 8.124, -7.299], [-4.716, 8.204, -7.406], [-6.331, 10.873, -7.193], [-3.13, 5.471, -7.281], [-3.188, 10.897, -7.174], [0.023, 5.476, -7.246], [1.516, 0.756, -7.932], [-3.005, 9.112, -7.767], [1.495, 6.422, -8.078], [-1.803, 11.873, -8.022], [-0.007, 10.9, -5.43], [-3.15, 10.9, -5.311], [1.584, 8.18, -5.379], [-1.534, 8.151, -5.372], [3.129, 5.463, -5.395], [0.013, 5.461, -5.36], [-0.008, -0.008, -5.325], [1.566, 2.702, -5.397], [-1.563, 11.794, -4.809], [-4.728, 11.806, -4.798], [0.01, 9.095, -4.836], [-3.136, 9.059, -4.85], [1.578, 6.368, -4.812], [-1.564, 6.351, -4.809], [3.123, 3.636, -4.838], [0.001, 3.624, -4.847], [-1.573, 11.804, -2.846], [-4.718, 11.804, -2.846], [0.0, 9.08, -2.846], [-3.145, 9.08, -2.846], [1.573, 6.356, -2.846], [-1.573, 6.356, -2.846], [3.145, 3.632, -2.846], [0.0, 3.632, -2.846], [0.0, 10.896, -2.178], [-3.145, 10.896, -2.178], [1.573, 8.172, -2.178], [-1.573, 8.172, -2.178], [3.145, 5.448, -2.178], [0.0, 5.448, -2.178], [0.0, 0.0, -2.178], [1.573, 2.724, -2.178], [0.0, 10.896, -0.286], [-3.145, 10.896, -0.286], [1.573, 8.172, -0.286], [-1.573, 8.172, -0.286], [3.145, 5.448, -0.286], [0.0, 5.448, -0.286], [0.0, 0.0, -0.286], [1.573, 2.724, -0.286], [-1.573, 11.804, 0.286], [-4.718, 11.804, 0.286], [0.0, 9.08, 0.286], [-3.145, 9.08, 0.286], [1.573, 6.356, 0.286], [-1.573, 6.356, 0.286], [3.145, 3.632, 0.286], [0.0, 3.632, 0.286], [-1.573, 11.804, 2.252], [-4.718, 11.804, 2.252], [0.0, 9.08, 2.252], [-3.145, 9.08, 2.252], [1.573, 6.356, 2.252], [-1.573, 6.356, 2.252], [3.145, 3.632, 2.252], [0.0, 3.632, 2.252], [0.0, 10.896, 2.919], [-3.145, 10.896, 2.919], [1.573, 8.172, 2.919], [-1.573, 8.172, 2.919], [3.145, 5.448, 2.919], [0.0, 5.448, 2.919], [0.0, 0.0, 2.919], [1.573, 2.724, 2.919], [-0.005, 10.901, 4.807], [-3.148, 10.901, 4.813], [1.578, 8.174, 4.802], [-1.569, 8.175, 4.799], [3.148, 5.442, 4.807], [0.003, 5.449, 4.799], [-0.001, -0.001, 4.812], [1.576, 2.718, 4.812], [-1.573, 11.796, 5.388], [-4.72, 11.802, 5.394], [0.006, 9.076, 5.394], [-3.139, 9.069, 5.393], [1.571, 6.36, 5.394], [-1.567, 6.36, 5.401], [3.138, 3.636, 5.386], [-0.004, 3.642, 5.392], [1.583, 6.363, 7.328], [0.01, 9.088, 7.328], [-1.545, 6.373, 7.342], [0.002, 3.643, 7.333], [-3.136, 9.078, 7.333], [3.176, 3.584, 7.349], [-1.6, 11.856, 7.353], [-4.783, 11.768, 7.369], [4.694, 2.712, 8.055], [3.141, 5.443, 7.999], [-0.007, 10.896, 8.002], [1.552, 2.728, 7.998], [-3.154, 10.878, 7.999], [-3.117, 5.466, 8.027], [-1.548, 8.178, 8.062], [0.016, 5.468, 8.062], [3.128, 5.374, 9.829], [-0.071, 10.917, 9.833], [1.511, 2.674, 9.838], [-3.222, 10.869, 9.838], [-3.1, 5.474, 9.876], [-1.495, 8.23, 9.927], [0.086, 5.487, 9.928], [1.649, 0.955, 10.539], [-0.051, 3.651, 10.548], [-3.153, 9.03, 10.551], [0.093, 9.099, 10.572], [1.634, 6.426, 10.57], [-1.507, 6.396, 10.68], [-1.626, 11.538, 10.659], [2.889, 3.72, 10.663], [-0.027, -0.015, 11.175], [-3.389, 7.478, 12.14], [-1.511, 4.207, 12.14], [-2.333, 10.771, 12.611], [1.875, 3.481, 12.614], [-0.195, 7.155, 12.761], [-2.978, 12.802, 12.949], [-4.543, 9.332, 13.643], [-0.494, 2.281, 13.656], [-2.672, 5.719, 13.862], [-4.497, 11.921, 13.883], [-0.152, 4.833, 14.186], [-2.165, 8.341, 14.207], [-1.948, 13.389, 14.713], [0.033, 9.784, 14.948], [2.173, 6.021, 14.953], [-3.397, 10.254, 15.744], [-1.17, 6.554, 15.859], [0.878, 2.836, 15.741], [-1.014, 11.616, 16.562], [1.169, 7.9, 16.604], [3.274, 4.244, 16.511], [-5.359, 11.476, 17.151], [-3.323, 7.822, 17.128], [-1.098, 4.091, 17.073], [-2.976, 12.915, 17.9], [-0.985, 9.189, 17.838], [1.28, 5.38, 17.966], [-4.387, 9.64, 18.744], [-2.213, 5.858, 18.713], [-0.177, 2.352, 18.835], [-1.964, 10.966, 19.485], [0.09, 7.292, 19.312], [2.16, 3.724, 19.822], [-6.354, 10.855, 20.271], [-4.246, 7.245, 19.827], [-2.26, 3.594, 20.192], [-3.93, 12.16, 20.764], [-1.954, 8.448, 20.849], [0.066, 5.09, 21.088], [-5.32, 8.791, 21.764], [-3.578, 5.477, 21.508], [-1.02, 1.92, 21.898]]}, "structure_relaxed_in_r2scan": {"lattice_angstrom": [[4.718, 2.724, 0.0], [-6.291, 10.896, 0.0], [-0.359, 4.147, 35.82]], "species": ["Ni", "Ni", "Ni", "Ni", "Ni", "Ni", "N", "Ni", "Zr", "Zr", "Zr", "Zr", "Ni", "Zr", "N", "N", "Zr", "N", "N", "N", "N", "N", "Zr", "Zr", "Ga", "Ga", "Ga", "N", "Ga", "N", "N", "N", "N", "N", "N", "N", "Ga", "Ga", "Ga", "Ga", "Al", "Al", "Al", "Al", "Al", "Al", "Al", "Al", "N", "N", "N", "N", "N", "N", "N", "N", "Ga", "Ga", "Ga", "Ga", "Ga", "Ga", "Ga", "Ga", "N", "N", "N", "N", "N", "N", "N", "N", "Al", "Al", "Al", "Al", "Al", "Al", "Al", "Al", "N", "N", "N", "N", "N", "N", "N", "N", "Ga", "Ga", "Ga", "Ga", "Ga", "Ga", "Ga", "Ga", "N", "N", "N", "N", "N", "N", "N", "N", "Al", "Al", "Al", "Al", "Al", "Al", "Al", "Al", "N", "N", "N", "N", "N", "N", "N", "N", "Ga", "Ga", "Ga", "Ga", "Ga", "Ga", "Ga", "Ga", "N", "N", "N", "N", "N", "N", "N", "N", "Al", "Al", "Al", "Al", "Al", "Al", "Al", "N", "N", "N", "N", "N", "N", "N", "N", "Zr", "Zr", "Zr", "Zr", "Zr", "Zr", "N", "Ni", "Ni", "Ni", "Ni", "Ni", "Ni", "Zr", "Zr", "Zr", "Zr", "Zr", "Zr", "Ni", "Ni", "Ni", "Ni", "Ni", "Ni", "Zr", "Zr", "Zr", "Zr", "Zr", "Zr", "Ni", "Ni", "Ni", "Ni", "Ni", "Ni", "Zr", "Zr", "Zr", "Zr", "Zr", "Zr"], "cartesian_positions_angstrom": [[-4.594, 9.971, -13.242], [-2.332, 6.166, -13.308], [-0.368, 2.766, -12.894], [-2.365, 8.847, -13.061], [2.006, 1.727, -12.865], [2.149, 6.568, -12.576], [0.407, 7.342, -12.047], [2.428, 4.127, -12.264], [-4.508, 7.138, -12.355], [-0.049, 0.184, -11.476], [-0.194, 5.302, -11.468], [-2.955, 10.862, -11.086], [1.63, 8.129, -10.772], [-1.52, 7.964, -10.791], [-1.097, 11.706, -11.958], [-2.844, 9.231, -9.713], [1.596, 2.563, -10.419], [-4.784, 11.349, -9.918], [-1.516, 6.126, -9.924], [0.076, 9.302, -10.058], [3.292, 3.598, -9.827], [0.046, 3.767, -9.824], [-1.744, 2.884, -10.246], [-4.79, 8.681, -10.006], [0.045, 9.088, -8.024], [-1.552, 6.302, -7.992], [3.179, 3.617, -7.872], [1.57, 2.656, -7.349], [0.017, 3.692, -7.873], [-1.588, 2.744, -7.322], [-1.481, 8.136, -7.287], [-4.712, 8.205, -7.385], [-6.319, 10.874, -7.197], [-3.142, 5.483, -7.287], [-3.183, 10.904, -7.171], [0.011, 5.476, -7.234], [1.528, 0.76, -7.952], [-3.021, 9.12, -7.79], [1.487, 6.423, -8.079], [-1.757, 11.853, -8.019], [-0.007, 10.9, -5.433], [-3.15, 10.902, -5.32], [1.576, 8.183, -5.395], [-1.539, 8.156, -5.382], [3.128, 5.46, -5.404], [0.008, 5.463, -5.365], [-0.008, -0.007, -5.338], [1.564, 2.702, -5.405], [-1.563, 11.797, -4.794], [-4.728, 11.806, -4.786], [0.006, 9.095, -4.818], [-3.139, 9.063, -4.828], [1.578, 6.37, -4.804], [-1.569, 6.354, -4.799], [3.123, 3.635, -4.821], [-0.001, 3.627, -4.829], [-1.573, 11.804, -2.846], [-4.718, 11.804, -2.846], [0.0, 9.08, -2.846], [-3.145, 9.08, -2.846], [1.573, 6.356, -2.846], [-1.573, 6.356, -2.846], [3.145, 3.632, -2.846], [0.0, 3.632, -2.846], [0.0, 10.896, -2.178], [-3.145, 10.896, -2.178], [1.573, 8.172, -2.178], [-1.573, 8.172, -2.178], [3.145, 5.448, -2.178], [0.0, 5.448, -2.178], [0.0, 0.0, -2.178], [1.573, 2.724, -2.178], [0.0, 10.896, -0.286], [-3.145, 10.896, -0.286], [1.573, 8.172, -0.286], [-1.573, 8.172, -0.286], [3.145, 5.448, -0.286], [0.0, 5.448, -0.286], [0.0, 0.0, -0.286], [1.573, 2.724, -0.286], [-1.573, 11.804, 0.286], [-4.718, 11.804, 0.286], [0.0, 9.08, 0.286], [-3.145, 9.08, 0.286], [1.573, 6.356, 0.286], [-1.573, 6.356, 0.286], [3.145, 3.632, 0.286], [0.0, 3.632, 0.286], [-1.573, 11.804, 2.252], [-4.718, 11.804, 2.252], [0.0, 9.08, 2.252], [-3.145, 9.08, 2.252], [1.573, 6.356, 2.252], [-1.573, 6.356, 2.252], [3.145, 3.632, 2.252], [0.0, 3.632, 2.252], [0.0, 10.896, 2.919], [-3.145, 10.896, 2.919], [1.573, 8.172, 2.919], [-1.573, 8.172, 2.919], [3.145, 5.448, 2.919], [0.0, 5.448, 2.919], [0.0, 0.0, 2.919], [1.573, 2.724, 2.919], [-0.006, 10.899, 4.813], [-3.151, 10.9, 4.819], [1.579, 8.177, 4.81], [-1.572, 8.175, 4.808], [3.143, 5.44, 4.813], [0.005, 5.446, 4.808], [-0.0, -0.002, 4.823], [1.574, 2.72, 4.819], [-1.574, 11.794, 5.377], [-4.72, 11.805, 5.386], [0.005, 9.075, 5.388], [-3.142, 9.07, 5.389], [1.571, 6.366, 5.387], [-1.562, 6.36, 5.395], [3.14, 3.634, 5.376], [-0.01, 3.638, 5.388], [1.587, 6.363, 7.336], [0.013, 9.089, 7.336], [-1.544, 6.373, 7.348], [0.0, 3.639, 7.343], [-3.14, 9.077, 7.343], [3.167, 3.586, 7.356], [-1.601, 11.845, 7.358], [-4.778, 11.77, 7.38], [4.69, 2.708, 8.015], [3.141, 5.44, 7.994], [-0.009, 10.896, 7.996], [1.551, 2.725, 7.99], [-3.155, 10.876, 7.99], [-3.115, 5.466, 8.012], [-1.546, 8.181, 8.038], [0.02, 5.467, 8.039], [3.118, 5.384, 9.845], [-0.069, 10.903, 9.848], [1.502, 2.67, 9.846], [-3.227, 10.862, 9.847], [-3.092, 5.479, 9.884], [-1.498, 8.224, 9.921], [0.083, 5.488, 9.922], [1.631, 0.942, 10.501], [-0.053, 3.654, 10.514], [-3.153, 9.023, 10.517], [0.095, 9.085, 10.561], [1.626, 6.435, 10.559], [-1.498, 6.4, 10.629], [-1.632, 11.542, 10.645], [2.89, 3.712, 10.646], [-0.03, -0.019, 11.156], [-3.374, 7.501, 12.155], [-1.482, 4.22, 12.15], [-2.286, 10.801, 12.636], [1.924, 3.512, 12.637], [-0.165, 7.178, 12.697], [-2.986, 12.802, 12.961], [-4.527, 9.338, 13.639], [-0.483, 2.301, 13.649], [-2.644, 5.736, 13.844], [-4.453, 11.955, 13.962], [-0.117, 4.86, 14.175], [-2.139, 8.364, 14.202], [-1.908, 13.419, 14.71], [0.08, 9.82, 14.932], [2.224, 6.053, 14.94], [-3.353, 10.232, 15.753], [-1.159, 6.569, 15.837], [0.88, 2.898, 15.75], [-0.987, 11.632, 16.54], [1.174, 7.906, 16.573], [3.295, 4.26, 16.49], [-5.335, 11.492, 17.063], [-3.288, 7.838, 17.116], [-1.091, 4.114, 17.078], [-2.981, 12.904, 17.86], [-0.948, 9.197, 17.791], [1.285, 5.41, 17.918], [-4.398, 9.655, 18.713], [-2.234, 5.868, 18.688], [-0.163, 2.322, 18.788], [-1.97, 10.962, 19.417], [0.103, 7.302, 19.271], [2.146, 3.698, 19.736], [-6.376, 10.852, 20.232], [-4.266, 7.255, 19.812], [-2.244, 3.576, 20.117], [-3.927, 12.145, 20.72], [-1.939, 8.464, 20.761], [0.08, 5.085, 20.979], [-5.352, 8.782, 21.727], [-3.542, 5.48, 21.463], [-1.043, 1.918, 21.818]]}}, {"contact_face": "(130)", "contact_strains_percent": [3.1, 2.8], "area_angstrom2": 60.0, "formula": "Al28Ga28N65Ni21Zr26", "electron_barrier_eV": 2.14, "hole_barrier_eV": 2.05, "interface_energy_J_per_m2": -0.33, "rough_electron_barrier_at_the_opposite_face_eV": 0.63, "depth_of_the_deepest_atom_whose_bonding_differs_from_the_bulks_angstrom": 5.2, "k_mesh": [4, 4, 1], "largest_force_eV_per_angstrom": 0.164, "relaxation_settled": true, "thickest_mixed_layer_angstrom": 2.7, "contact_atoms": 47, "contact_atoms_over_3.6_angstrom_from_the_semiconductors": 18, "structure_from_the_learned_potential": {"lattice_angstrom": [[6.291, 5.448, 0.0], [-7.864, 2.724, 0.0], [3.483, 2.451, 35.556]], "species": ["Ni", "Ni", "Zr", "Zr", "Zr", "Ni", "Zr", "Ni", "N", "Zr", "N", "Zr", "N", "Ni", "Zr", "N", "Ni", "Zr", "N", "N", "Zr", "N", "Zr", "Ga", "N", "Ga", "N", "N", "N", "N", "Ga", "Ga", "N", "N", "Ga", "Ga", "Ga", "Al", "Al", "Al", "Al", "Al", "Al", "Al", "N", "N", "N", "N", "N", "N", "N", "Ga", "Ga", "Ga", "Ga", "Ga", "Ga", "Ga", "N", "N", "N", "N", "N", "N", "N", "Al", "Al", "Al", "Al", "Al", "Al", "Al", "N", "N", "N", "N", "N", "N", "N", "Ga", "Ga", "Ga", "Ga", "Ga", "Ga", "Ga", "N", "N", "N", "N", "N", "N", "N", "Al", "Al", "Al", "Al", "Al", "Al", "Al", "N", "N", "N", "N", "N", "N", "N", "Ga", "Ga", "Ga", "Ga", "Ga", "Ga", "Ga", "N", "N", "N", "N", "N", "N", "N", "Al", "Al", "Al", "Al", "Al", "Al", "Al", "N", "N", "N", "N", "N", "N", "N", "Zr", "Ni", "Zr", "Zr", "Zr", "N", "N", "Ni", "Ni", "Ni", "Ni", "Zr", "Zr", "Zr", "Zr", "Ni", "Ni", "Ni", "Ni", "Zr", "Zr", "Zr", "Zr", "Ni", "Ni", "Ni", "Ni", "Zr", "Zr", "Zr", "Zr", "Ni", "Ni"], "cartesian_positions_angstrom": [[-1.2, 1.569, -14.471], [-2.236, 5.61, -14.484], [2.297, 6.499, -14.156], [3.008, 2.302, -14.086], [-0.13, 4.242, -13.54], [-2.726, 3.36, -13.432], [-7.086, 2.167, -13.581], [4.218, 4.789, -13.491], [0.966, 6.304, -12.526], [-1.57, 1.511, -11.924], [0.199, 3.328, -11.675], [-2.862, 5.577, -11.684], [2.904, 2.354, -11.866], [1.05, 1.692, -12.293], [2.272, 4.325, -11.279], [4.392, 4.905, -11.469], [-0.146, 6.003, -11.13], [-4.756, 2.94, -11.348], [-2.645, 3.398, -11.312], [-1.061, 1.562, -9.714], [6.396, 5.322, -10.077], [-1.583, 5.844, -9.869], [-1.023, 3.677, -10.052], [1.583, 5.723, -8.718], [-5.763, 3.014, -9.59], [-1.575, 6.166, -7.909], [6.334, 5.368, -7.402], [-1.682, 2.747, -7.209], [0.086, 5.412, -7.325], [3.111, 5.459, -7.398], [-3.446, 3.546, -7.399], [-6.042, 3.486, -7.766], [1.672, 2.617, -7.23], [-3.22, 5.436, -7.29], [3.134, 3.598, -8.279], [-1.637, 0.963, -7.97], [0.055, 3.523, -7.31], [-4.74, 2.715, -5.266], [-3.161, 5.512, -5.38], [-1.61, 2.692, -5.29], [0.036, 5.502, -5.398], [-0.018, -0.018, -5.448], [1.658, 2.69, -5.333], [3.123, 5.45, -5.495], [-6.315, 3.607, -4.824], [3.15, 3.664, -4.808], [-3.162, 3.661, -4.826], [-1.558, 6.356, -4.855], [-1.581, 0.882, -4.853], [0.015, 3.625, -4.916], [1.59, 6.362, -4.827], [-6.291, 3.632, -2.846], [3.145, 3.632, -2.846], [-3.145, 3.632, -2.846], [-1.573, 6.356, -2.846], [-1.573, 0.908, -2.846], [0.0, 3.632, -2.846], [1.573, 6.356, -2.846], [-4.718, 2.724, -2.178], [-3.145, 5.448, -2.178], [-1.573, 2.724, -2.178], [0.0, 5.448, -2.178], [0.0, 0.0, -2.178], [1.573, 2.724, -2.178], [3.145, 5.448, -2.178], [-4.718, 2.724, -0.286], [-3.145, 5.448, -0.286], [-1.573, 2.724, -0.286], [0.0, 5.448, -0.286], [0.0, 0.0, -0.286], [1.573, 2.724, -0.286], [3.145, 5.448, -0.286], [-6.291, 3.632, 0.286], [3.145, 3.632, 0.286], [-3.145, 3.632, 0.286], [-1.573, 6.356, 0.286], [-1.573, 0.908, 0.286], [0.0, 3.632, 0.286], [1.573, 6.356, 0.286], [-6.291, 3.632, 2.252], [3.145, 3.632, 2.252], [-3.145, 3.632, 2.252], [-1.573, 6.356, 2.252], [-1.573, 0.908, 2.252], [0.0, 3.632, 2.252], [1.573, 6.356, 2.252], [-4.718, 2.724, 2.919], [-3.145, 5.448, 2.919], [-1.573, 2.724, 2.919], [0.0, 5.448, 2.919], [0.0, 0.0, 2.919], [1.573, 2.724, 2.919], [3.145, 5.448, 2.919], [-4.719, 2.723, 4.809], [-3.142, 5.448, 4.813], [-1.568, 2.721, 4.81], [0.0, 5.448, 4.813], [0.003, 0.002, 4.808], [1.571, 2.728, 4.812], [3.147, 5.451, 4.808], [-6.29, 3.634, 5.394], [3.146, 3.636, 5.38], [-3.144, 3.623, 5.383], [-1.571, 6.362, 5.387], [-1.571, 0.904, 5.397], [-0.003, 3.632, 5.399], [1.572, 6.355, 5.394], [3.148, 3.645, 7.328], [1.561, 6.358, 7.35], [-3.139, 3.602, 7.334], [-6.287, 3.645, 7.352], [-1.571, 6.375, 7.341], [-1.568, 0.9, 7.353], [-0.006, 3.633, 7.363], [-3.145, 5.43, 7.95], [3.137, 5.458, 8.032], [1.589, 2.742, 8.009], [0.009, 0.017, 8.047], [-0.016, 5.457, 8.019], [-1.571, 2.7, 8.043], [-4.722, 2.724, 8.032], [-3.134, 5.404, 9.8], [3.096, 5.471, 9.912], [1.642, 2.798, 9.887], [-0.102, 5.462, 9.904], [-7.823, 2.749, 9.946], [-4.728, 2.729, 9.915], [-1.529, 2.65, 9.934], [0.025, 3.63, 10.416], [-1.674, 6.38, 10.49], [-1.588, 0.829, 10.622], [-3.125, 3.599, 10.481], [3.244, 3.646, 10.503], [1.501, 6.368, 10.525], [-6.242, 3.708, 10.529], [4.646, 4.349, 12.159], [-0.078, 3.77, 12.313], [-2.82, 3.468, 12.578], [1.514, 1.459, 12.65], [1.148, 6.047, 12.64], [0.041, 0.043, 12.925], [2.918, 5.158, 13.201], [-1.268, 1.515, 12.74], [-1.438, 5.277, 13.821], [-4.771, 2.71, 14.28], [2.026, 3.804, 14.207], [-1.266, 7.645, 14.849], [-0.488, 3.179, 14.828], [3.393, 6.274, 14.929], [-3.793, 5.101, 15.085], [1.544, 1.722, 15.599], [0.623, 5.817, 15.402], [4.536, 4.477, 16.661], [-2.609, 3.067, 16.494], [-5.195, 2.496, 16.968], [1.841, 3.981, 16.954], [-0.601, 1.285, 17.395], [-1.381, 5.407, 17.269], [-4.06, 4.916, 17.71], [2.992, 6.246, 17.706], [-0.985, 7.579, 18.811], [-0.221, 3.53, 18.716], [-2.887, 2.969, 19.165], [4.151, 4.39, 19.328], [1.813, 1.815, 19.53], [0.984, 5.855, 19.579], [-1.796, 5.294, 19.908], [-0.89, 1.278, 20.04]]}, "structure_relaxed_in_r2scan": {"lattice_angstrom": [[6.291, 5.448, 0.0], [-7.864, 2.724, 0.0], [3.786, 2.566, 35.572]], "species": ["Ni", "Ni", "Zr", "Zr", "Zr", "Ni", "Zr", "Ni", "N", "Zr", "N", "Zr", "N", "Ni", "Zr", "N", "Ni", "Zr", "N", "N", "Zr", "N", "Zr", "Ga", "N", "Ga", "N", "N", "N", "N", "Ga", "Ga", "N", "N", "Ga", "Ga", "Ga", "Al", "Al", "Al", "Al", "Al", "Al", "Al", "N", "N", "N", "N", "N", "N", "N", "Ga", "Ga", "Ga", "Ga", "Ga", "Ga", "Ga", "N", "N", "N", "N", "N", "N", "N", "Al", "Al", "Al", "Al", "Al", "Al", "Al", "N", "N", "N", "N", "N", "N", "N", "Ga", "Ga", "Ga", "Ga", "Ga", "Ga", "Ga", "N", "N", "N", "N", "N", "N", "N", "Al", "Al", "Al", "Al", "Al", "Al", "Al", "N", "N", "N", "N", "N", "N", "N", "Ga", "Ga", "Ga", "Ga", "Ga", "Ga", "Ga", "N", "N", "N", "N", "N", "N", "N", "Al", "Al", "Al", "Al", "Al", "Al", "Al", "N", "N", "N", "N", "N", "N", "N", "Zr", "Ni", "Zr", "Zr", "Zr", "N", "N", "Ni", "Ni", "Ni", "Ni", "Zr", "Zr", "Zr", "Zr", "Ni", "Ni", "Ni", "Ni", "Zr", "Zr", "Zr", "Zr", "Ni", "Ni", "Ni", "Ni", "Zr", "Zr", "Zr", "Zr", "Ni", "Ni"], "cartesian_positions_angstrom": [[-1.526, 1.498, -14.468], [-2.621, 5.522, -14.582], [1.911, 6.468, -14.238], [2.606, 2.281, -14.133], [-0.525, 4.004, -13.68], [-3.064, 3.261, -13.461], [-7.498, 2.163, -13.684], [3.775, 4.672, -13.561], [0.456, 6.568, -12.741], [-2.084, 1.242, -11.895], [-0.127, 3.734, -11.638], [-3.231, 5.49, -11.778], [2.452, 2.158, -11.924], [0.537, 1.712, -12.417], [1.879, 3.919, -10.895], [3.751, 4.69, -11.537], [-0.573, 5.792, -11.41], [-5.154, 2.83, -11.411], [-3.058, 3.244, -11.457], [-1.413, 1.37, -9.814], [6.151, 5.209, -10.114], [-1.843, 5.728, -9.928], [-1.487, 3.54, -10.067], [1.621, 5.926, -8.575], [-6.087, 2.982, -9.622], [-1.57, 6.101, -7.929], [6.267, 5.35, -7.381], [-1.617, 2.811, -7.317], [0.1, 5.463, -7.29], [3.13, 5.434, -7.321], [-3.442, 3.505, -7.425], [-6.2, 3.541, -7.854], [1.644, 2.6, -7.198], [-3.211, 5.404, -7.25], [3.138, 3.573, -8.2], [-1.656, 0.972, -7.934], [0.257, 3.612, -8.032], [-4.737, 2.704, -5.24], [-3.168, 5.497, -5.371], [-1.526, 2.738, -5.403], [0.029, 5.452, -5.425], [-0.025, -0.031, -5.447], [1.592, 2.715, -5.358], [3.133, 5.449, -5.453], [-6.311, 3.602, -4.81], [3.139, 3.651, -4.787], [-3.144, 3.638, -4.834], [-1.566, 6.347, -4.824], [-1.569, 0.914, -4.847], [0.019, 3.64, -4.805], [1.583, 6.358, -4.805], [-6.291, 3.632, -2.846], [3.145, 3.632, -2.846], [-3.145, 3.632, -2.846], [-1.573, 6.356, -2.846], [-1.573, 0.908, -2.846], [0.0, 3.632, -2.846], [1.573, 6.356, -2.846], [-4.718, 2.724, -2.178], [-3.145, 5.448, -2.178], [-1.573, 2.724, -2.178], [0.0, 5.448, -2.178], [0.0, 0.0, -2.178], [1.573, 2.724, -2.178], [3.145, 5.448, -2.178], [-4.718, 2.724, -0.286], [-3.145, 5.448, -0.286], [-1.573, 2.724, -0.286], [0.0, 5.448, -0.286], [0.0, 0.0, -0.286], [1.573, 2.724, -0.286], [3.145, 5.448, -0.286], [-6.291, 3.632, 0.286], [3.145, 3.632, 0.286], [-3.145, 3.632, 0.286], [-1.573, 6.356, 0.286], [-1.573, 0.908, 0.286], [0.0, 3.632, 0.286], [1.573, 6.356, 0.286], [-6.291, 3.632, 2.252], [3.145, 3.632, 2.252], [-3.145, 3.632, 2.252], [-1.573, 6.356, 2.252], [-1.573, 0.908, 2.252], [0.0, 3.632, 2.252], [1.573, 6.356, 2.252], [-4.718, 2.724, 2.919], [-3.145, 5.448, 2.919], [-1.573, 2.724, 2.919], [0.0, 5.448, 2.919], [0.0, 0.0, 2.919], [1.573, 2.724, 2.919], [3.145, 5.448, 2.919], [-4.719, 2.722, 4.816], [-3.144, 5.447, 4.822], [-1.57, 2.721, 4.819], [-0.001, 5.448, 4.821], [0.002, 0.002, 4.818], [1.571, 2.727, 4.82], [3.145, 5.452, 4.816], [-6.287, 3.634, 5.385], [3.146, 3.638, 5.371], [-3.145, 3.622, 5.378], [-1.572, 6.362, 5.379], [-1.572, 0.905, 5.388], [-0.003, 3.632, 5.391], [1.571, 6.358, 5.388], [3.149, 3.646, 7.331], [1.559, 6.359, 7.36], [-3.142, 3.599, 7.342], [-6.282, 3.643, 7.356], [-1.57, 6.375, 7.349], [-1.571, 0.9, 7.361], [-0.006, 3.633, 7.37], [-3.146, 5.427, 7.934], [3.133, 5.455, 8.016], [1.591, 2.739, 7.99], [0.013, 0.018, 8.022], [-0.016, 5.456, 8.008], [-1.571, 2.704, 8.025], [-4.721, 2.723, 8.032], [-3.135, 5.404, 9.799], [3.106, 5.465, 9.922], [1.641, 2.8, 9.881], [-0.097, 5.458, 9.915], [-7.833, 2.751, 9.94], [-4.733, 2.725, 9.943], [-1.528, 2.637, 9.938], [0.026, 3.626, 10.39], [-1.67, 6.38, 10.45], [-1.589, 0.833, 10.559], [-3.122, 3.598, 10.476], [3.244, 3.639, 10.481], [1.5, 6.359, 10.525], [-6.25, 3.715, 10.517], [4.68, 4.328, 12.172], [-0.127, 3.806, 12.29], [-2.805, 3.539, 12.562], [1.524, 1.493, 12.633], [1.175, 6.051, 12.652], [0.04, 0.071, 12.897], [3.016, 5.279, 13.129], [-1.252, 1.534, 12.864], [-1.422, 5.368, 13.809], [-4.739, 2.781, 14.29], [2.134, 3.883, 14.168], [-1.2, 7.713, 14.842], [-0.438, 3.278, 14.823], [3.385, 6.351, 14.94], [-3.759, 5.187, 15.068], [1.568, 1.793, 15.562], [0.661, 5.883, 15.399], [4.556, 4.564, 16.64], [-2.599, 3.133, 16.504], [-5.198, 2.576, 16.959], [1.856, 4.057, 16.924], [-0.598, 1.369, 17.355], [-1.389, 5.479, 17.235], [-4.074, 4.999, 17.681], [2.992, 6.319, 17.705], [-1.032, 7.654, 18.776], [-0.262, 3.606, 18.678], [-2.924, 3.056, 19.133], [4.126, 4.425, 19.298], [1.722, 1.877, 19.499], [0.942, 5.913, 19.516], [-1.826, 5.385, 19.866], [-0.967, 1.365, 19.982]]}}, {"contact_face": "(130)", "contact_strains_percent": [3.1, 2.8], "area_angstrom2": 60.0, "formula": "Al28Ga28N65Ni21Zr24", "electron_barrier_eV": 1.72, "hole_barrier_eV": 2.46, "interface_energy_J_per_m2": -0.1, "rough_electron_barrier_at_the_opposite_face_eV": 1.08, "k_mesh": [4, 4, 1], "largest_force_eV_per_angstrom": 0.105, "relaxation_settled": true, "thickest_mixed_layer_angstrom": 2.3, "contact_atoms": 45, "contact_atoms_over_3.6_angstrom_from_the_semiconductors": 15, "structure_from_the_learned_potential": {"lattice_angstrom": [[6.291, 5.448, 0.0], [-7.864, 2.724, 0.0], [-5.567, -0.461, 34.416]], "species": ["Ni", "Ni", "Zr", "Ni", "Zr", "N", "Zr", "Zr", "Ni", "N", "Ni", "Zr", "Zr", "N", "N", "N", "N", "N", "Zr", "Zr", "Ga", "Ga", "N", "N", "N", "N", "N", "N", "N", "Ga", "Ga", "Ga", "Ga", "Ga", "Al", "Al", "Al", "Al", "Al", "Al", "Al", "N", "N", "N", "N", "N", "N", "N", "Ga", "Ga", "Ga", "Ga", "Ga", "Ga", "Ga", "N", "N", "N", "N", "N", "N", "N", "Al", "Al", "Al", "Al", "Al", "Al", "Al", "N", "N", "N", "N", "N", "N", "N", "Ga", "Ga", "Ga", "Ga", "Ga", "Ga", "Ga", "N", "N", "N", "N", "N", "N", "N", "Al", "Al", "Al", "Al", "Al", "Al", "Al", "N", "N", "N", "N", "N", "N", "N", "Ga", "Ga", "Ga", "Ga", "Ga", "Ga", "Ga", "N", "N", "N", "N", "N", "N", "N", "Al", "Al", "Al", "Al", "Al", "Al", "Al", "N", "N", "N", "N", "N", "N", "N", "Ni", "Zr", "Ni", "Zr", "Zr", "Zr", "N", "N", "Ni", "Ni", "Ni", "Ni", "Zr", "Zr", "Zr", "Zr", "Ni", "Ni", "Ni", "Ni", "Zr", "Zr", "Zr", "Zr", "Ni", "Ni", "Ni", "Ni", "Zr", "Zr", "Zr", "Zr", "Ni", "Ni"], "cartesian_positions_angstrom": [[4.384, 5.544, -13.538], [1.29, 2.955, -13.359], [-3.453, 2.306, -12.882], [2.034, 5.133, -12.413], [-0.848, 4.861, -12.624], [-2.274, 6.909, -12.522], [-3.978, 5.548, -12.592], [-6.942, 2.834, -12.149], [-0.794, 2.119, -12.537], [-2.746, 4.035, -11.652], [-4.254, 4.033, -10.375], [4.322, 5.246, -10.823], [1.301, 2.825, -10.682], [-3.561, 1.086, -11.103], [-0.128, 4.269, -9.959], [-0.384, 1.337, -10.864], [3.356, 3.391, -10.12], [-5.901, 3.077, -10.027], [0.882, 6.43, -10.242], [-1.786, 2.865, -10.184], [3.188, 3.616, -8.109], [-6.26, 3.526, -8.096], [1.574, 2.693, -7.48], [-1.586, 2.742, -7.408], [-3.184, 5.443, -7.259], [0.022, 5.474, -7.224], [3.195, 5.358, -7.21], [-4.739, 2.754, -7.174], [-7.858, 2.769, -7.3], [0.0, 3.716, -7.962], [-1.613, 0.846, -8.081], [-1.598, 6.365, -7.499], [-3.292, 3.67, -8.068], [1.689, 6.376, -7.688], [-4.72, 2.743, -5.321], [-3.187, 5.426, -5.348], [-1.585, 2.725, -5.449], [0.021, 5.436, -5.307], [0.006, 0.057, -5.367], [1.575, 2.714, -5.462], [3.175, 5.414, -5.336], [-6.294, 3.655, -4.816], [3.122, 3.606, -4.814], [-3.13, 3.628, -4.812], [-1.583, 6.369, -4.869], [-1.572, 0.924, -4.824], [0.002, 3.611, -4.865], [1.589, 6.349, -4.809], [-6.291, 3.632, -2.846], [3.145, 3.632, -2.846], [-3.145, 3.632, -2.846], [-1.573, 6.356, -2.846], [-1.573, 0.908, -2.846], [0.0, 3.632, -2.846], [1.573, 6.356, -2.846], [-4.718, 2.724, -2.178], [-3.145, 5.448, -2.178], [-1.573, 2.724, -2.178], [0.0, 5.448, -2.178], [0.0, 0.0, -2.178], [1.573, 2.724, -2.178], [3.145, 5.448, -2.178], [-4.718, 2.724, -0.286], [-3.145, 5.448, -0.286], [-1.573, 2.724, -0.286], [0.0, 5.448, -0.286], [0.0, 0.0, -0.286], [1.573, 2.724, -0.286], [3.145, 5.448, -0.286], [-6.291, 3.632, 0.286], [3.145, 3.632, 0.286], [-3.145, 3.632, 0.286], [-1.573, 6.356, 0.286], [-1.573, 0.908, 0.286], [0.0, 3.632, 0.286], [1.573, 6.356, 0.286], [-6.291, 3.632, 2.252], [3.145, 3.632, 2.252], [-3.145, 3.632, 2.252], [-1.573, 6.356, 2.252], [-1.573, 0.908, 2.252], [0.0, 3.632, 2.252], [1.573, 6.356, 2.252], [-4.718, 2.724, 2.919], [-3.145, 5.448, 2.919], [-1.573, 2.724, 2.919], [0.0, 5.448, 2.919], [0.0, 0.0, 2.919], [1.573, 2.724, 2.919], [3.145, 5.448, 2.919], [-4.718, 2.73, 4.806], [-3.141, 5.446, 4.803], [-1.57, 2.727, 4.81], [-0.002, 5.446, 4.805], [0.003, 0.003, 4.807], [1.571, 2.72, 4.807], [3.146, 5.448, 4.806], [-6.29, 3.631, 5.408], [3.147, 3.624, 5.378], [-3.144, 3.633, 5.4], [-1.572, 6.358, 5.394], [-1.572, 0.91, 5.385], [0.004, 3.633, 5.407], [1.566, 6.36, 5.379], [1.555, 6.374, 7.318], [3.146, 3.605, 7.316], [-1.57, 6.37, 7.342], [-1.578, 0.917, 7.331], [-3.137, 3.634, 7.355], [0.01, 3.631, 7.369], [-6.291, 3.63, 7.37], [3.119, 5.432, 7.938], [-3.132, 5.459, 8.032], [-1.569, 2.722, 8.034], [6.27, 5.455, 8.031], [0.0, 5.464, 8.036], [-4.707, 2.722, 8.042], [1.591, 2.722, 8.053], [3.096, 5.378, 9.768], [-3.103, 5.468, 9.902], [0.031, 5.456, 9.904], [-1.585, 2.72, 9.918], [-0.063, 0.054, 9.911], [-4.697, 2.743, 9.931], [1.622, 2.691, 9.949], [3.195, 3.648, 10.56], [-1.721, 0.881, 10.471], [-6.315, 3.561, 10.482], [0.012, 3.634, 10.461], [1.603, 6.352, 10.589], [-3.117, 3.672, 10.532], [-1.505, 6.41, 10.602], [4.933, 4.33, 11.982], [3.176, 6.517, 12.304], [-5.946, 4.284, 12.292], [0.178, 3.485, 12.551], [-0.212, 7.109, 12.479], [-3.151, 4.191, 12.701], [-4.655, 2.72, 12.909], [-1.657, 2.489, 12.973], [-0.347, 0.882, 13.305], [2.804, 3.759, 12.892], [-1.092, 5.244, 14.316], [-4.228, 2.179, 14.667], [4.781, 4.348, 14.611], [1.97, 1.679, 14.736], [-1.627, 2.546, 15.132], [1.466, 5.14, 15.032], [-3.35, 4.561, 15.584], [-0.396, 7.339, 15.441], [0.527, 3.221, 16.631], [3.481, 6.039, 16.482], [-4.529, 2.61, 17.08], [-1.298, 5.338, 17.011], [3.074, 3.452, 17.402], [-0.142, 0.668, 17.244], [-1.822, 2.726, 17.831], [1.257, 5.474, 17.714], [-5.914, 4.264, 18.921], [-2.663, 6.857, 18.859], [3.254, 6.168, 19.28], [0.311, 3.602, 19.413], [-3.279, 4.31, 19.538], [-0.076, 7.159, 19.468], [-0.426, 1.04, 19.717], [2.958, 3.617, 20.132]]}, "structure_relaxed_in_r2scan": {"lattice_angstrom": [[6.291, 5.448, 0.0], [-7.864, 2.724, 0.0], [-5.731, -0.477, 34.465]], "species": ["Ni", "Ni", "Zr", "Ni", "Zr", "N", "Zr", "Zr", "Ni", "N", "Ni", "Zr", "Zr", "N", "N", "N", "N", "N", "Zr", "Zr", "Ga", "Ga", "N", "N", "N", "N", "N", "N", "N", "Ga", "Ga", "Ga", "Ga", "Ga", "Al", "Al", "Al", "Al", "Al", "Al", "Al", "N", "N", "N", "N", "N", "N", "N", "Ga", "Ga", "Ga", "Ga", "Ga", "Ga", "Ga", "N", "N", "N", "N", "N", "N", "N", "Al", "Al", "Al", "Al", "Al", "Al", "Al", "N", "N", "N", "N", "N", "N", "N", "Ga", "Ga", "Ga", "Ga", "Ga", "Ga", "Ga", "N", "N", "N", "N", "N", "N", "N", "Al", "Al", "Al", "Al", "Al", "Al", "Al", "N", "N", "N", "N", "N", "N", "N", "Ga", "Ga", "Ga", "Ga", "Ga", "Ga", "Ga", "N", "N", "N", "N", "N", "N", "N", "Al", "Al", "Al", "Al", "Al", "Al", "Al", "N", "N", "N", "N", "N", "N", "N", "Ni", "Zr", "Ni", "Zr", "Zr", "Zr", "N", "N", "Ni", "Ni", "Ni", "Ni", "Zr", "Zr", "Zr", "Zr", "Ni", "Ni", "Ni", "Ni", "Zr", "Zr", "Zr", "Zr", "Ni", "Ni", "Ni", "Ni", "Zr", "Zr", "Zr", "Zr", "Ni", "Ni"], "cartesian_positions_angstrom": [[4.473, 5.582, -13.598], [1.348, 2.993, -13.44], [-3.402, 2.326, -12.975], [2.097, 5.141, -12.499], [-0.86, 4.88, -12.789], [-2.23, 6.925, -12.584], [-3.918, 5.55, -12.752], [-6.929, 2.899, -12.206], [-0.736, 2.174, -12.587], [-2.766, 4.068, -11.704], [-4.379, 3.656, -10.665], [4.323, 5.301, -10.867], [1.414, 3.004, -10.775], [-3.537, 1.128, -11.199], [-0.078, 4.276, -9.915], [-0.276, 1.412, -10.895], [3.252, 3.718, -9.979], [-5.943, 2.894, -10.001], [0.897, 6.333, -10.359], [-1.711, 2.939, -10.285], [3.175, 3.644, -8.055], [-6.264, 3.503, -8.115], [1.571, 2.673, -7.443], [-1.57, 2.752, -7.374], [-3.184, 5.423, -7.27], [0.02, 5.474, -7.189], [3.177, 5.389, -7.199], [-4.731, 2.752, -7.192], [-7.877, 2.753, -7.324], [0.013, 3.717, -7.94], [-1.641, 0.888, -8.104], [-1.596, 6.347, -7.527], [-3.268, 3.637, -8.099], [1.668, 6.38, -7.8], [-4.72, 2.736, -5.346], [-3.186, 5.419, -5.363], [-1.582, 2.728, -5.447], [0.021, 5.442, -5.306], [-0.006, 0.049, -5.39], [1.571, 2.704, -5.467], [3.162, 5.428, -5.348], [-6.299, 3.643, -4.811], [3.123, 3.607, -4.809], [-3.134, 3.624, -4.799], [-1.59, 6.369, -4.843], [-1.573, 0.925, -4.812], [0.005, 3.615, -4.837], [1.586, 6.357, -4.785], [-6.291, 3.632, -2.846], [3.145, 3.632, -2.846], [-3.145, 3.632, -2.846], [-1.573, 6.356, -2.846], [-1.573, 0.908, -2.846], [0.0, 3.632, -2.846], [1.573, 6.356, -2.846], [-4.718, 2.724, -2.178], [-3.145, 5.448, -2.178], [-1.573, 2.724, -2.178], [0.0, 5.448, -2.178], [0.0, 0.0, -2.178], [1.573, 2.724, -2.178], [3.145, 5.448, -2.178], [-4.718, 2.724, -0.286], [-3.145, 5.448, -0.286], [-1.573, 2.724, -0.286], [0.0, 5.448, -0.286], [0.0, 0.0, -0.286], [1.573, 2.724, -0.286], [3.145, 5.448, -0.286], [-6.291, 3.632, 0.286], [3.145, 3.632, 0.286], [-3.145, 3.632, 0.286], [-1.573, 6.356, 0.286], [-1.573, 0.908, 0.286], [0.0, 3.632, 0.286], [1.573, 6.356, 0.286], [-6.291, 3.632, 2.252], [3.145, 3.632, 2.252], [-3.145, 3.632, 2.252], [-1.573, 6.356, 2.252], [-1.573, 0.908, 2.252], [0.0, 3.632, 2.252], [1.573, 6.356, 2.252], [-4.718, 2.724, 2.919], [-3.145, 5.448, 2.919], [-1.573, 2.724, 2.919], [0.0, 5.448, 2.919], [0.0, 0.0, 2.919], [1.573, 2.724, 2.919], [3.145, 5.448, 2.919], [-4.71, 2.732, 4.813], [-3.129, 5.448, 4.811], [-1.556, 2.729, 4.814], [0.011, 5.449, 4.811], [0.016, 0.005, 4.814], [1.582, 2.723, 4.816], [3.157, 5.45, 4.817], [-6.278, 3.636, 5.406], [3.161, 3.624, 5.372], [-3.13, 3.632, 5.386], [-1.556, 6.361, 5.385], [-1.555, 0.914, 5.375], [0.016, 3.638, 5.403], [1.577, 6.364, 5.373], [1.577, 6.379, 7.326], [3.176, 3.606, 7.326], [-1.537, 6.373, 7.344], [-1.543, 0.921, 7.332], [-3.112, 3.628, 7.348], [0.036, 3.639, 7.379], [-6.267, 3.642, 7.386], [3.152, 5.443, 7.897], [-3.092, 5.448, 7.995], [-1.544, 2.726, 8.02], [6.3, 5.456, 8.026], [0.026, 5.466, 8.037], [-4.682, 2.73, 8.031], [1.614, 2.736, 8.046], [3.151, 5.39, 9.738], [-3.054, 5.452, 9.877], [0.06, 5.466, 9.93], [-1.571, 2.707, 9.921], [-0.024, 0.063, 9.932], [-4.68, 2.733, 9.944], [1.671, 2.715, 9.972], [3.275, 3.656, 10.433], [-1.683, 0.88, 10.446], [-6.28, 3.6, 10.454], [0.026, 3.635, 10.469], [1.656, 6.343, 10.525], [-3.095, 3.669, 10.533], [-1.494, 6.416, 10.604], [4.771, 4.278, 11.935], [3.128, 6.477, 12.315], [-5.995, 4.248, 12.313], [0.107, 3.403, 12.545], [-0.315, 7.04, 12.588], [-3.281, 4.18, 12.709], [-4.744, 2.661, 12.863], [-1.68, 2.373, 12.99], [-0.405, 0.778, 13.428], [2.693, 3.76, 13.087], [-1.242, 5.152, 14.37], [-4.344, 2.146, 14.63], [4.668, 4.291, 14.643], [1.853, 1.675, 14.819], [-1.703, 2.529, 15.137], [1.329, 5.113, 15.047], [-3.468, 4.513, 15.619], [-0.543, 7.316, 15.372], [0.427, 3.19, 16.666], [3.356, 6.041, 16.446], [-4.62, 2.574, 17.067], [-1.414, 5.296, 17.018], [3.0, 3.477, 17.387], [-0.299, 0.617, 17.214], [-1.934, 2.673, 17.834], [1.135, 5.464, 17.706], [-6.059, 4.261, 18.801], [-2.762, 6.829, 18.833], [3.112, 6.14, 19.261], [0.21, 3.604, 19.37], [-3.406, 4.31, 19.469], [-0.195, 7.174, 19.42], [-0.558, 1.044, 19.704], [2.833, 3.586, 20.118]]}}], "notes_on_the_results": {"notes": ["in cells 2, 3 and 4 one or more of the contact's atoms have at least four N neighbours, as in their nitride, which the mixed layer's thickness can miss; the barrier is that of this reacted interface", "in cells 1, 2, 3 and 4 the two interfaces together hold much more N than the semiconductor's formula gives, as the search could add and remove atoms; a real contact with less N to draw on could have another barrier", "in 3 of its 4 cells the two crystals have mixed, so the interface isn't abrupt: the barrier there is that of the mixed layer found, and not of the contact's own crystal and face, and the interface energy includes the heat of that reaction, as far as this thin cell and short search let it go", "the search could add or remove atoms at the chemical potentials given, as if from a reservoir, and the interface energy includes what that gained; had the two crystals been their only source, with pure elements left over or the alloy's proportions shifted, the same cells would give 0.69 J/m², or less if those elements reacted in turn"]}, "run_times": ["structure search with the learned potential PET-MAD, 5 runs (166 to 201 atoms): 605 to 958 s each on 16 vCPUs (AMD EPYC, Intel Xeon).", "r²SCAN relaxation in our DFT code, 4 runs (166 to 194 atoms): 230 to 885 s each on 16 vCPUs (AMD EPYC, Intel Xeon).", "r²SCAN single point in our DFT code (191 atoms): 2,251 s on 16 vCPUs (Intel Xeon).", "r²SCAN single point in our DFT code, 3 runs (166 to 194 atoms): 184 to 241 s each on 16 vCPUs (AMD EPYC)."]}